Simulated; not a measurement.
{"formula": "SrCuBi", "space_group": "P6_3/mmc", "property": "Seebeck coefficient against doping and temperature", "of": {"carriers": "holes"}, "method": {"name": "Boltzmann equation at a constant relaxation time, on HSE06's bands with spin–orbit coupling, as our own script fitted them to its levels and r²SCAN's", "program": "The DFT code and BoltzTraP2 26.3.1", "known_error": "In our tests on five undoped semimetals at 300 K, it had the wrong sign in two, and missed the measured coefficients by 8 to 79 μV/K, while it gave another, Fe₂VAl, a false gap of about 1 eV. In later tests with the DFT code on ScAs and WSi₂, whose bands overlap by over 1 eV, it had the right signs, and missed their small coefficients by up to 7 μV/K. Our only test on a doped crystal whose bands overlap by over 0.1 eV in r²SCAN was Cu₃SbSe₄, which is really a semiconductor, and there it missed measured coefficients by up to 370 μV/K."}, "notes": ["BoltzTraP2 interpolated the bands from 213 k-points that symmetry leaves distinct, and misses further points near the edges by about 4 meV.", "Each mass is that of one parabolic band with as many holes and the same conductivity or Seebeck coefficient. Those are of the holes alone, and count the undoped crystal's own among them.", "The values without an axis are for grains of all orientations side by side.", "While one sign of carrier conducts, the coefficient depends on how the relaxation time changes with energy, and not on its length. The second set of values has scattering in proportion to the density of states, which in doped crystals missed measurements by more, nearly always falling short, and sometimes had the wrong sign. Among undoped semimetals it had the measured sign in CoSi, NbP, NbAs, TaAs and ScAs, but on r²SCAN's bands not in Fe₂VAl.", "Doping only moves the Fermi level in the static crystal's bands, which is crude at 10²¹ per cm³. Phonon drag and polarons are left out, and whether the crystal can be so doped or so heated isn't calculated."], "caution": "Some of these results are doubtful; see the notes after them.", "values": {"seebeck_coefficient_microvolt_per_K": null}, "structure": {"cell": {"a": 4.61, "c": 8.85}, "sites": [["Sr", "2a", 0, 0, 0], ["Cu", "2c", "1/3", "2/3", 0.25], ["Bi", "2d", "1/3", "2/3", 0.75]], "relaxed_in": "r²SCAN+rVV10", "starting_structure": "a calculated one from the Materials Project"}, "ground_state": {"method": "r²SCAN+rVV10", "program": "dft", "energy_above_hull_meV_per_atom": 40, "magnetic_order": "none"}, "notes_on_the_results": {"notes": ["The fit to HSE06's levels misses by more than our check allows. So the figures are only a guide, and aren't counted as this crystal's values.", "The bands are r²SCAN's, corrected by a fit to HSE06's own levels at 72 k-points. Near the edges the fit misses a point that is left out of it by about 85 meV, on average.", "The bands have an overlap of 0.20 eV, against an overlap of 0.23 eV in r²SCAN with spin–orbit coupling. A narrow gap or an overlap can change much with the method, and these results with it. HSE06 was made self-consistent on a thin k-mesh, which can widen a narrow gap by about 0.05 eV.", "Within 0.3 eV of their top, the valence bands have maxima at a point near k = (0, 0, 0.12) (2 valleys). Here k is in the reciprocal axes of the conventional cell. Near the conduction band's bottom the fit misses one of HSE06's own levels by 61 meV. Valleys with a barrier of under 15 meV between them count as one.", "If the real crystal has a gap, even HSE06 may leave it too narrow or closed, since the structure was relaxed without one, which can move the bonds that set it.", "The undoped crystal's own electrons and holes change the coefficient by 10 μV/K or more up to 10¹⁹ per cm³ at 300 K, up to 10¹⁹ at 600 K and up to 10²⁰ at 900 K, and the second set's often at heavier doping and lower temperature too. Those values, of which some even have their sign reversed, hang on the overlap, and on giving electrons and holes the same relaxation time.", "The undoped values hang on the overlap, and the coefficient above all on the assumption that electrons and holes have the same relaxation time. At 300, 600 and 900 K the two sets disagree even in its sign, so the bands alone don't settle it.", "A null Seebeck coefficient at one doping is where the Fermi level would lie over 0.5 eV beyond the overlap, which wasn't calculated.", "The highest power factor is sought among the dopings of 10¹⁷ to 10²¹ per cm³ that give the coefficient the carriers' own sign, and leave the Fermi level within 0.5 eV of the overlap. At 600 and 900 K it is still rising at one of those limits. At 300, 600 and 900 K its coefficient is under 100 μV/K in size, so the carriers' own conduction of heat would leave a poor thermoelectric.", "The remaining notes are on the crystal's structure and ground state.", "The ground state's bands, in r²SCAN+rVV10, touch or overlap only slightly, and that functional can close a real gap.", "Spin–orbit coupling takes the ground state's density of states at the Fermi level from 0.01 to 0.10 per eV per atom."]}, "run_times": {"this_property": ["r²SCAN single point, 2 runs (6 atoms): 3 s (75 k-points) and 6 s (726 k-points) on 4 vCPUs (AMD EPYC).", "r²SCAN single point with band energies, 2 runs (6 atoms, 405 k-points): 4 s (bands at 3 k-points) and 8 s (bands at 128 k-points) on 4 vCPUs (AMD EPYC).", "r²SCAN single point with band energies (6 atoms, 405 k-points, bands at 372 k-points): 16 s on 16 vCPUs (AMD EPYC).", "r²SCAN+SOC single point with band energies, 7 runs (6 atoms, 405 k-points): from 9 s (bands at 8 k-points) to 28 s (bands at 121 k-points) on 16 vCPUs (AMD EPYC), summing to 2.1 min.", "Gaussian-process model of a hybrid's correction to the bands, 5 runs: 1 to 2 s each on 4 vCPUs (AMD EPYC), summing to 9 s.", "HSE06+SOC single point with band energies, 4 runs (6 atoms, 32 k-points, light settings): from 4.9 min (bands at 15 k-points) to 6.3 min (bands at 19 k-points) on 16 vCPUs (AMD EPYC), summing to 22 min.", "BoltzTraP2, band interpolation and Boltzmann transport (6 atoms, 7 bands, 213 irreducible k-points): 21 s on 4 vCPUs (AMD EPYC).", "BoltzTraP2, band interpolation and search for valleys (6 atoms, 7 bands, 213 irreducible k-points): 15 s on 4 vCPUs (AMD EPYC).", "Together these used 6.5 vCPU-hours."]}}